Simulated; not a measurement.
{"formula": "Cs3Sc2ThTe6", "space_group": "C2/m", "property": "electric field gradients and quadrupole couplings", "method": {"name": "r²SCAN+rVV10", "program": "dft", "known_error": "In our tests on 74 crystals, 83 quadrupole couplings of various elements lay typically 10% from the measured ones, and within 25% four times in five, though small ones can be far off."}, "notes": ["The gradients are for atoms at rest. Vzz is the tensor's principal value of largest size. A coupling is the size of eQVzz/h, for the isotope's tabulated quadrupole moment Q (Stone, IAEA, INDC(NDS)-0833, 2021). A site's number counts its element's sites in the structure's order.", "Spin–orbit coupling is left out, which can move the gradients at and beside Th and Te. In our tests it moved some heavy elements' by next to nothing, and Bi's in Bi₂Se₃ by over half.", "We haven't compared a gradient at Th with measurement, so the known error doesn't cover it."], "caution": "Some of these results are doubtful; see the notes after them.", "structure": {"cell": {"a": 7.599, "b": 13.159, "c": 9.246, "beta": 105.94}, "sites": [["Cs", "2a", 0, 0, 0], ["Cs", "4g", 0, 0.3386, 0], ["Sc", "4h", 0, 0.1673, 0.5], ["Th", "2d", 0, 0.5, 0.5], ["Te", "4i", 0.2136, 0, 0.6871], ["Te", "8j", 0.2376, 0.3258, 0.6896]], "relaxed_in": "r²SCAN+rVV10", "starting_structure": "a calculated one from the Alexandria database"}, "values": {"sites": {"Cs1": {"Vzz_1e21_V_per_m2": -12.1, "asymmetry": 0.05, "isotope": "133Cs", "quadrupole_coupling_size_MHz": 1.0, "highest_NQR_line_MHz": 0.214}, "Cs2": {"Vzz_1e21_V_per_m2": -11.9, "asymmetry": 0.01, "isotope": "133Cs", "quadrupole_coupling_size_MHz": 0.988, "highest_NQR_line_MHz": 0.212}, "Sc": {"Vzz_1e21_V_per_m2": -0.39, "asymmetry": 0.25, "Vzz_axis": "at 53° to its shortest bond (to Te)", "isotope": "45Sc", "quadrupole_coupling_size_MHz": 2.09, "highest_NQR_line_MHz": 0.445}, "Th": {"Vzz_1e21_V_per_m2": 3.9, "asymmetry": 0.27, "isotope": "229Th", "quadrupole_coupling_size_MHz": 293, "highest_NQR_line_MHz": 86.7}, "Te1": {"Vzz_1e21_V_per_m2": -6.12, "asymmetry": 0.53}, "Te2": {"Vzz_1e21_V_per_m2": -6.02, "asymmetry": 0.42}}}, "ground_state": {"method": "r²SCAN+rVV10", "program": "dft", "energy_above_hull_meV_per_atom": 9, "magnetic_order": "none"}, "notes_on_the_results": {"notes": ["At Sc, a coarser mesh of k-points changes the gradient by 6%.", "At Cs1, Cs2, Th, Te1 and Te2, a coarser mesh of k-points may change the gradient by up to a quarter, or by 0.04 × 10²¹ V/m² where it is small.", "The remaining notes are on the crystal's structure and ground state.", "The ground state's Fermi level lies about 0.3 eV above a gap of about 1.4 eV, with 1 electron between them for every 12 atoms."]}, "run_times": {"this_property": ["r²SCAN+rVV10 single point with electric field gradients, 2 runs (12 atoms): 26 s (192 k-points) and 64 s (450 k-points) on 16 vCPUs (Intel Xeon)."]}}